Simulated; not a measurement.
{"series": "Scattering at the faces of Mo (bcc), with an ordered layer of H, with one on each of the face's smallest repeats", "what_changes": "the face", "about": "These values are gathered from the members' own records, and the series may have further members that aren't given here. A pair of members is compared in the methods that have both. The methods disagree on it if two put it in opposite orders, each by more than any stated margin, and it's otherwise too close to tell if one is within that margin. Signs are counted likewise. A percentage is null where the mean size is within the margin. Agreement between methods doesn't show that they're right.", "quantities": [{"quantity": "drift_lost", "methods_and_checks": ["Plane-wave PAW DFT in the DFT code gave the probabilities with which the face reflects each Bloch state at the Fermi level of a half-infinite crystal into each other one. Boltzmann's equation then gave what that costs a current along the face, with the crystal's own band velocities and one mean free path for all states. Nothing is fitted. Structures were relaxed in r²SCAN (with rVV10 under a sheet), in cells about 1 nm wide, but for steps and ordered layers. A learned potential first relaxed any defects and roughness, and annealed or melted any cover that was laid at random, which may have ordered. All methods share those structures. Faces and their endings were chosen by their geometry, and not by their energies. drift_lost is 0 for a face that keeps every electron's velocity along it, and 1 for a diffuse one, and it passes 1 where electrons are turned back. One minus it is the specularity that gives a thick film the same resistivity under Fuchs' boundary condition on this crystal's own Fermi surface. That isn't the one that the free-electron formula would fit, nor the share that keeps its wavevector. The added resistivity times the thickness is for one such face on a film that is much thicker than the mean free path, and doesn't depend on that path. Both are means over the current's directions in the face, unless one is named. A point defect's cross-section is the rise in drift_lost over the flat bare face's, times the area for each defect. The atoms are frozen. Left out are roughness on scales beyond the cell, any conduction by surface states or by a covering layer itself, collisions while an electron lingers at the face, and a thin film's own quantised bands. This method missed its lab check. The main method differed from 14 measured rises in resistivity of thin single-crystal films, of 6 elemental metals, by a factor of 1.8 on average (all too low), with a guessed roughness or cover and the other face diffuse. In the one magnet it was over fourfold too low. It differed from 12 measured effects of covering or roughening a face by a factor of 2.0 on average, and on differences between one metal's covers did hardly better than predicting none. Nearly all of those measurements are from one laboratory. No compound has a firm check. Earlier calculations of scattering at faces missed too. For adsorbates in eight small cells, a cutoff of 570 eV, a thicker slab and a denser self-consistent mesh each moved drift_lost by at most 1.5%, four times the summed k-points by at most 3% (but one bare face's by 7%), and a deeper and finer relaxation by at most 6%. Cells 1.5 times as wide moved it by at most 3% for four rough faces and by +13% for an oxidised one, and raised four lone adsorbates' cross-sections by 0 to 23%. A smearing of 0.2 eV can itself change a face's reflections. Quantum wave packets, in tight-binding models fitted to DFT, were run on wide unrelaxed films 4 to 10 nm thick, with a lifetime of 15 fs. Their rise over the bulk's resistivity was the following multiple of this model's for the same finite film: 1.07 to 1.4 for rough Cu(111) and Cu(100), 1.4 to 1.6 for rough Rh(111), 1.6 to 2.4 for rough Mo(100), 0.8 to 0.9 for flat Cu(111), 1.2 to 1.3 for flat Rh(111), and 1.6 to 1.9 for flat Mo(100). On flat Cu(100) they gave a rise of 2 to 4%, where this model gives under 0.5%."], "members": [{"member": "Mo(110)", "note": "It has one in each 7.0 Å². The layer's amount and order were imposed, and its stability wasn't tested. The layer was given the face's own period, so it can change no wavevector along it, as one with a moiré or with disorder could.", "r²SCAN": 0.102, "PBEsol": 0.107, "LAK": 0.09}, {"member": "Mo(100)", "note": "It has one in each 9.9 Å². In this cell the flat bare face is unreconstructed, though in a wider one it reconstructs, and its drift_lost in r²SCAN is then 0.63 at the Fermi level. The layer's amount and order were imposed, and its stability wasn't tested. The layer was given the face's own period, so it can change no wavevector along it, as one with a moiré or with disorder could.", "r²SCAN": 0.813, "PBEsol": 0.778, "LAK": 0.835}, {"member": "Mo(211)", "note": "It has one in each 12.2 Å². The layer's amount and order were imposed, and its stability wasn't tested. The layer was given the face's own period, so it can change no wavevector along it, as one with a moiré or with disorder could.", "r²SCAN": 0.406, "PBEsol": 0.434, "LAK": 0.385}], "agreement": {"margin": 0.02, "all methods": {"on_each_member's_sign": {"agree": 3, "disagree": 0}, "on_each_pair's_order": {"agree": 3, "disagree": 0}}, "PBEsol against r²SCAN": {"on_each_member's_sign": {"agree": 3, "disagree": 0}, "on_each_pair's_order": {"agree": 3, "disagree": 0}, "mean_difference": -0.000667, "mean_absolute_difference_as_percent_of_the_mean_size": 5.1, "mean_absolute_difference_in_changes_between_members_as_percent_of_their_mean_size": 8.9}, "LAK against r²SCAN": {"on_each_member's_sign": {"agree": 3, "disagree": 0}, "on_each_pair's_order": {"agree": 3, "disagree": 0}, "mean_difference": -0.00367, "mean_absolute_difference_as_percent_of_the_mean_size": 4.2, "mean_absolute_difference_in_changes_between_members_as_percent_of_their_mean_size": 6.0}}}, {"quantity": "one face's added resistivity times the film's thickness, in µΩ cm nm", "methods_and_checks": ["Plane-wave PAW DFT in the DFT code gave the probabilities with which the face reflects each Bloch state at the Fermi level of a half-infinite crystal into each other one. Boltzmann's equation then gave what that costs a current along the face, with the crystal's own band velocities and one mean free path for all states. Nothing is fitted. Structures were relaxed in r²SCAN (with rVV10 under a sheet), in cells about 1 nm wide, but for steps and ordered layers. A learned potential first relaxed any defects and roughness, and annealed or melted any cover that was laid at random, which may have ordered. All methods share those structures. Faces and their endings were chosen by their geometry, and not by their energies. drift_lost is 0 for a face that keeps every electron's velocity along it, and 1 for a diffuse one, and it passes 1 where electrons are turned back. One minus it is the specularity that gives a thick film the same resistivity under Fuchs' boundary condition on this crystal's own Fermi surface. That isn't the one that the free-electron formula would fit, nor the share that keeps its wavevector. The added resistivity times the thickness is for one such face on a film that is much thicker than the mean free path, and doesn't depend on that path. Both are means over the current's directions in the face, unless one is named. A point defect's cross-section is the rise in drift_lost over the flat bare face's, times the area for each defect. The atoms are frozen. Left out are roughness on scales beyond the cell, any conduction by surface states or by a covering layer itself, collisions while an electron lingers at the face, and a thin film's own quantised bands. This method missed its lab check. The main method differed from 14 measured rises in resistivity of thin single-crystal films, of 6 elemental metals, by a factor of 1.8 on average (all too low), with a guessed roughness or cover and the other face diffuse. In the one magnet it was over fourfold too low. It differed from 12 measured effects of covering or roughening a face by a factor of 2.0 on average, and on differences between one metal's covers did hardly better than predicting none. Nearly all of those measurements are from one laboratory. No compound has a firm check. Earlier calculations of scattering at faces missed too. For adsorbates in eight small cells, a cutoff of 570 eV, a thicker slab and a denser self-consistent mesh each moved drift_lost by at most 1.5%, four times the summed k-points by at most 3% (but one bare face's by 7%), and a deeper and finer relaxation by at most 6%. Cells 1.5 times as wide moved it by at most 3% for four rough faces and by +13% for an oxidised one, and raised four lone adsorbates' cross-sections by 0 to 23%. A smearing of 0.2 eV can itself change a face's reflections. Quantum wave packets, in tight-binding models fitted to DFT, were run on wide unrelaxed films 4 to 10 nm thick, with a lifetime of 15 fs. Their rise over the bulk's resistivity was the following multiple of this model's for the same finite film: 1.07 to 1.4 for rough Cu(111) and Cu(100), 1.4 to 1.6 for rough Rh(111), 1.6 to 2.4 for rough Mo(100), 0.8 to 0.9 for flat Cu(111), 1.2 to 1.3 for flat Rh(111), and 1.6 to 1.9 for flat Mo(100). On flat Cu(100) they gave a rise of 2 to 4%, where this model gives under 0.5%."], "members": [{"member": "Mo(110)", "note": "It has one in each 7.0 Å². The layer's amount and order were imposed, and its stability wasn't tested. The layer was given the face's own period, so it can change no wavevector along it, as one with a moiré or with disorder could.", "r²SCAN": 1.07, "PBEsol": 1.1, "LAK": 0.98}, {"member": "Mo(100)", "note": "It has one in each 9.9 Å². In this cell the flat bare face is unreconstructed, though in a wider one it reconstructs, and its drift_lost in r²SCAN is then 0.63 at the Fermi level. The layer's amount and order were imposed, and its stability wasn't tested. The layer was given the face's own period, so it can change no wavevector along it, as one with a moiré or with disorder could.", "r²SCAN": 10.4, "PBEsol": 9.53, "LAK": 11.23}, {"member": "Mo(211)", "note": "It has one in each 12.2 Å². The layer's amount and order were imposed, and its stability wasn't tested. The layer was given the face's own period, so it can change no wavevector along it, as one with a moiré or with disorder could.", "r²SCAN": 4.66, "PBEsol": 4.84, "LAK": 4.57}], "agreement": {"margin": 0.3, "all methods": {"on_each_member's_sign": {"agree": 3, "disagree": 0}, "on_each_pair's_order": {"agree": 3, "disagree": 0}}, "PBEsol against r²SCAN": {"on_each_member's_sign": {"agree": 3, "disagree": 0}, "on_each_pair's_order": {"agree": 3, "disagree": 0}, "mean_difference": -0.22, "mean_absolute_difference_as_percent_of_the_mean_size": 6.7, "mean_absolute_difference_in_changes_between_members_as_percent_of_their_mean_size": 11.3}, "LAK against r²SCAN": {"on_each_member's_sign": {"agree": 3, "disagree": 0}, "on_each_pair's_order": {"agree": 3, "disagree": 0}, "mean_difference": 0.217, "mean_absolute_difference_as_percent_of_the_mean_size": 6.3, "mean_absolute_difference_in_changes_between_members_as_percent_of_their_mean_size": 9.9}}}]}